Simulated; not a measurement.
{"series": "Films of MgAu2Ga (space group P6_3/mmc) with diffuse faces", "what_changes": "the face and the current's direction", "about": "These values are gathered from the members' own records, and the series may have further members that aren't given here. A pair of members is compared in the methods that have both. The methods disagree on it if two put it in opposite orders, each by more than any stated margin, and it's otherwise too close to tell if one is within that margin. Signs are counted likewise. A percentage is null where the mean size is within the margin. Agreement between methods doesn't show that they're right.", "quantities": [{"quantity": "the resistivity at 10 nm and 295 K, in µΩ cm", "methods_and_checks": ["Plane-wave PAW DFT, on perfect crystals, each at its functional's own 0 K lattice. Each film or square line is a flawless single crystal at 295 K, with the bulk's bands, and with walls that are assumed to scatter every electron diffusely. Grain boundaries, liners, surface states and confinement are left out, so the narrowest widths only show that model's limit. It's solved in the relaxation-time approximation, in which each state takes the transport time of the nearest patch of the Fermi surface in the bulk's full Boltzmann solution for scattering by phonons. A mean is over 192 evenly spread orientations, as for long grains in series. This model passed its lab check on elemental metals' films. With diffuse faces the main method differed from 16 measured rises in resistivity of thin single-crystal films, of 6 elemental metals and nearly all from one laboratory, by 39% on average (12 too low), where our limit for passing is 50%, and gave about half of the one magnet's. It differed from 12 less certain values by a factor of 1.5 on average. An earlier study of this model missed a stricter limit on more films. Lines are unchecked. No compound has a firm check. The indices count a conventional cell whose a, b and c are 4.39, 4.39 and 8.69 Å."], "members": [{"member": "(0001), with the current along [11-20]", "r²SCAN": 10.2, "PBEsol": 9.86, "RPBE": 12.1, "r²SCAN with spin–orbit coupling": 11.2}, {"member": "(0001), with the current at right angles to [11-20]", "r²SCAN": 10.2, "PBEsol": 9.86, "RPBE": 12.1, "r²SCAN with spin–orbit coupling": 11.2}, {"member": "(10-10), with the current along [-12-10]", "r²SCAN": 13.9, "PBEsol": 13.4, "RPBE": 15.6, "r²SCAN with spin–orbit coupling": 14.7}, {"member": "(10-10), with the current at right angles to [-12-10]", "r²SCAN": 32.4, "PBEsol": 32.1, "RPBE": 48.0, "r²SCAN with spin–orbit coupling": 35.1}, {"member": "(11-20), with the current along [1-100]", "r²SCAN": 11.0, "PBEsol": 10.8, "RPBE": 13.7, "r²SCAN with spin–orbit coupling": 12.0}, {"member": "(11-20), with the current at right angles to [1-100]", "r²SCAN": 31.0, "PBEsol": 30.8, "RPBE": 46.3, "r²SCAN with spin–orbit coupling": 33.7}, {"member": "(10-11), with the current along [-12-10]", "r²SCAN": 13.2, "PBEsol": 12.7, "RPBE": 15.0, "r²SCAN with spin–orbit coupling": 14.1}, {"member": "(10-11), with the current at right angles to [-12-10]", "r²SCAN": 31.8, "PBEsol": 31.1, "RPBE": 43.2, "r²SCAN with spin–orbit coupling": 33.9}], "agreement": {"margin": 0.2, "all methods": {"on_each_member's_sign": {"agree": 8, "disagree": 0}, "on_each_pair's_order": {"agree": 26, "disagree": 1, "too_close_to_tell": 1}}, "PBEsol against r²SCAN": {"on_each_member's_sign": {"agree": 8, "disagree": 0}, "on_each_pair's_order": {"agree": 27, "disagree": 0, "too_close_to_tell": 1}, "mean_difference": -0.385, "mean_absolute_difference_as_percent_of_the_mean_size": 2.0, "mean_absolute_difference_in_changes_between_members_as_percent_of_their_mean_size": 1.7}, "RPBE against r²SCAN": {"on_each_member's_sign": {"agree": 8, "disagree": 0}, "on_each_pair's_order": {"agree": 26, "disagree": 1, "too_close_to_tell": 1}, "mean_difference": 6.54, "mean_absolute_difference_as_percent_of_the_mean_size": 34.0, "mean_absolute_difference_in_changes_between_members_as_percent_of_their_mean_size": 59.9}, "r²SCAN with spin–orbit coupling against r²SCAN": {"on_each_member's_sign": {"agree": 8, "disagree": 0}, "on_each_pair's_order": {"agree": 26, "disagree": 0, "too_close_to_tell": 2}, "mean_difference": 1.53, "mean_absolute_difference_as_percent_of_the_mean_size": 7.9, "mean_absolute_difference_in_changes_between_members_as_percent_of_their_mean_size": 7.9}}}]}